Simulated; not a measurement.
{"formula": "AlN", "space_group": "P6_3mc", "property": "quasiparticle band gap", "method": {"name": "G₀W₀ from r²SCAN, without phonons or spin–orbit coupling", "program": "dft", "known_error": "In our tests on 44 semiconductors without heavy atoms, none an oxide, G₀W₀ from r²SCAN missed the measured band gap by 0.15 eV on average, and was more often too wide."}, "notes": ["Excitons absorb light below this gap: by some tens of meV in a covalent semiconductor, by up to several tenths of an eV in an oxide, and by 1 to 4 eV where molecular ions or separate groups, such as NO₂⁻ or VO₄³⁻, hold them.", "The DFT code gives the quasiparticle levels, and our own scripts extrapolate them in plane waves and k-points and interpolate them onto a denser mesh of k-points.", "The remaining notes are on the crystal's structure and ground state.", "A crystal with this formula and space group has been made, but this one began from another, predicted structure, and needn't have the same arrangement of atoms."], "structure": {"cell": {"a": 3.097, "c": 10.034}, "sites": [["Al", "2a", 0, 0, 0], ["Al", "2b", "1/3", "2/3", 0.2489], ["N", "2a", 0, 0, 0.3105], ["N", "2b", "1/3", "2/3", 0.0605]], "relaxed_in": "r²SCAN", "starting_structure": "a calculated one from the Open Quantum Materials Database"}, "values": {"band_gap_eV": 6.11, "gap_type": "indirect", "valence_top_at": "Γ", "conduction_bottom_at": "M", "least_direct_gap_eV": 6.32, "least_direct_gap_at": "Γ", "numerical_error_eV": 0.07, "quasiparticle_weight_at_valence_top": 0.8, "quasiparticle_weight_at_conduction_bottom": 0.84, "gap_between_the_same_states_in_r²SCAN_eV": 4.67, "gap_between_the_same_states_with_bare_exchange_eV": 12.5}, "measured": ["Measured on AlN (4H, P63mc): band gap 5.9 eV (film, 298 K, approximate value, epitaxial layer on 4H-SiC, reflectance spectra)."], "ground_state": {"method": "r²SCAN", "program": "dft", "energy_above_hull_meV_per_atom": 13, "band_gap_eV": 4.67, "magnetic_order": "none"}, "notes_on_the_results": {"notes": ["On 192 k-points, with the screening and the empty bands cut off at 100 eV, G₀W₀'s gap is an unconverged 5.58 eV. Extrapolating the mesh, from 72 and 192 points, changes that by 0.00 eV. Extrapolating the basis, by runs with harder PAW files and cutoffs of up to 400 eV on a coarser mesh, and by a remainder that is fitted to higher cutoffs in small cells, changes it by +0.53 eV. The numerical error is about ±0.07 eV, mostly from the basis.", "The remaining notes are on the crystal's structure and ground state.", "The crystal lies 13 meV per atom above another structure of this formula, a measured one (COD 9008860) in space group P6_3mc too but with its atoms arranged differently."]}, "run_times": {"this_property": ["G₀W₀@r²SCAN quasiparticle energies with their ground state, 5 runs (8 atoms): from 9 s (16 k-points, 205 bands, 100 eV screening cutoff) to 72 s (192 k-points, 205 bands, 100 eV screening cutoff) on 4 vCPUs (AMD EPYC), summing to 2.9 min.", "G₀W₀@r²SCAN quasiparticle energies with their ground state (8 atoms, 16 k-points, 1,546 bands, 400 eV screening cutoff): 54 s on 16 vCPUs (AMD EPYC).", "r²SCAN single point with band energies (8 atoms, 192 k-points, bands at 27 k-points): 7 s on 4 vCPUs (AMD EPYC).", "Together these used 26 vCPU-minutes."]}}